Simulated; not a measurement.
{"formula": "TmAl3(BO3)4", "space_group": "R32", "property": "phonon spectrum", "method": {"name": "harmonic phonons by finite displacements in r²SCAN", "program": "Our DFT code for the forces and phonopy 4.13 for the interpolation, with our own scripts for the force constants and sums", "known_error": "In our tests of r²SCAN on insulators without moments, the highest optical frequency at Γ, without any longitudinal shift, was typically 1.3% from the measured one (91 crystals) and the entropy at 298 K 1.2% (62), with nine in ten within about 6 and 4%, but one soft polar mode was 30% too low."}, "notes": ["The force constants are from frozen waves at 4 distinct wavevectors, on a superlattice that is at least 11 Å across.", "The LO–TO splitting is from Born charges and ε∞ found by perturbation theory in our DFT code with r²SCAN.", "The optical frequencies at Γ are without the shift of the longitudinal modes.", "The sums over the modes are given whether or not the crystal survives to each temperature, and leave out anharmonicity and thermal expansion.", "The sums also lack the part of the 4f electrons that are held in the core.", "An instability between the calculated wavevectors could be missed, as could a weak one to a uniform strain.", "The Debye temperature is that of a Debye spectrum with the same mean frequency, and can lie far from the usual one, which rests on the sound waves.", "The dispersion's lines are in the reciprocal axes of the conventional cell, and run from Γ up to the wave that doubles the primitive cell. A point with * is interpolated, which is least sure for the lowest branches, and can make a real mode imaginary. At ζ = 0 the longitudinal modes have their shift for that direction.", "Wavevectors q are in the reciprocal axes of the conventional cell. After ≡ comes the shortest equivalent one.", "Our tests of these vibrations against measurement had no crystal with a partly filled 4f shell in the core.", "The remaining notes are on the crystal's structure and ground state.", "Tm is calculated as trivalent, with its 4f electrons held in the core, so their moment and levels are left out. Its PAW file is pslibrary's, regenerated with an added f projector that was set by agreement with VASP.", "Tm's empty 4f level may really lie below the conduction band, and narrow the gap.", "The gap in r²SCAN is usually too narrow, unless a real 4f level lies inside it."], "values": {"has_imaginary_modes": false, "highest_frequency_cm-1": 1467, "optical_frequencies_at_gamma_cm-1": [77, 104, 104, 220, 233, 233, 233, 261, 261, 266, 294, 306, 306, 327, 342, 342, 376, 376, 383, 396, 396, 398, 424, 424, 465, 489, 489, 498, 499, 499, 534, 534, 559, 614, 614, 666, 674, 677, 680, 680, 711, 711, 757, 757, 769, 978, 997, 997, 1023, 1272, 1272, 1306, 1306, 1319, 1328, 1345, 1345], "highest_longitudinal_frequency_at_gamma_cm-1": 1467, "frequencies_at_zone_boundary_cm-1": {"q = (1/2, 0, 1/2)": [66, 79, 127, 163, 173, 179, 212, 221, 245, 256, 271, 273, 289, 301, 307, 324, 326, 334, 338, 355, 366, 390, 394, 405, 409, 418, 425, 462, 479, 486, 494, 505, 507, 517, 525, 547, 618, 636, 652, 670, 685, 694, 704, 711, 741, 743, 762, 800, 979, 1003, 1014, 1018, 1272, 1276, 1302, 1314, 1327, 1340, 1360, 1398], "q = (0, 1/2, 1) ≡ (1/2, 1/2, 0)": [67, 98, 112, 130, 198, 207, 222, 240, 258, 270, 272, 289, 289, 305, 311, 327, 342, 343, 359, 360, 376, 381, 396, 405, 415, 430, 432, 440, 460, 483, 483, 489, 499, 503, 518, 538, 632, 634, 648, 678, 683, 687, 706, 712, 721, 748, 774, 783, 995, 1006, 1009, 1026, 1244, 1259, 1283, 1322, 1328, 1352, 1357, 1466], "q = (0, 0, 3/2) ≡ (0, 1, 1/2)": [101, 110, 110, 190, 190, 210, 210, 220, 283, 283, 283, 283, 283, 289, 313, 313, 361, 363, 366, 366, 383, 384, 384, 408, 408, 416, 431, 445, 445, 453, 485, 485, 506, 536, 541, 541, 627, 627, 657, 675, 675, 692, 719, 719, 727, 727, 769, 775, 988, 1017, 1017, 1032, 1242, 1242, 1253, 1300, 1300, 1397, 1424, 1424]}, "dispersion_cm-1": {"(ζ, 0, 0)": {"ζ = 0": [0, 0, 0, 77, 104, 119, 220, 233, 233, 233, 261, 262, 266, 294, 306, 306, 327, 342, 348, 376, 383, 388, 396, 396, 398, 424, 426, 465, 489, 489, 498, 499, 533, 534, 559, 603, 614, 633, 666, 674, 677, 680, 680, 711, 716, 757, 767, 769, 978, 997, 998, 1023, 1272, 1298, 1306, 1319, 1324, 1328, 1345, 1467], "ζ = 3/4*": [91, 102, 104, 118, 195, 209, 221, 239, 240, 262, 273, 288, 293, 305, 320, 337, 339, 349, 351, 359, 372, 380, 388, 404, 421, 428, 437, 445, 460, 472, 479, 483, 503, 515, 529, 551, 610, 632, 641, 676, 683, 698, 705, 715, 726, 751, 760, 796, 986, 1008, 1014, 1025, 1246, 1260, 1276, 1308, 1317, 1359, 1384, 1458], "ζ = 3/2": [67, 98, 112, 130, 198, 207, 222, 240, 258, 270, 272, 289, 289, 305, 311, 327, 342, 343, 359, 360, 376, 381, 396, 405, 415, 430, 432, 440, 460, 483, 483, 489, 499, 503, 518, 538, 632, 634, 648, 678, 683, 687, 706, 712, 721, 748, 774, 783, 995, 1006, 1009, 1026, 1244, 1259, 1283, 1322, 1328, 1352, 1357, 1466]}, "(ζ, ζ, 0)": {"ζ = 0": [0, 0, 0, 77, 104, 119, 220, 233, 233, 233, 261, 262, 266, 294, 306, 306, 327, 342, 348, 376, 383, 388, 396, 396, 398, 424, 426, 465, 489, 489, 498, 499, 533, 534, 559, 603, 614, 633, 666, 674, 677, 680, 680, 711, 716, 757, 767, 769, 978, 997, 998, 1023, 1272, 1298, 1306, 1319, 1324, 1328, 1345, 1467], "ζ = 1/3*": [59, 90, 104, 120, 168, 199, 226, 251, 253, 260, 269, 274, 284, 308, 308, 327, 332, 349, 350, 357, 369, 386, 394, 399, 411, 423, 441, 443, 464, 470, 481, 501, 510, 513, 536, 558, 629, 632, 653, 678, 681, 686, 695, 714, 720, 751, 771, 780, 986, 1004, 1016, 1020, 1257, 1263, 1288, 1322, 1328, 1346, 1354, 1466], "ζ = 1/2": [67, 98, 112, 130, 198, 207, 222, 240, 258, 270, 272, 289, 289, 305, 311, 327, 342, 343, 359, 360, 376, 381, 396, 405, 415, 430, 432, 440, 460, 483, 483, 489, 499, 503, 518, 538, 632, 634, 648, 678, 683, 687, 706, 712, 721, 748, 774, 783, 995, 1006, 1009, 1026, 1244, 1259, 1283, 1322, 1328, 1352, 1357, 1466]}, "(0, 0, ζ)": {"ζ = 0": [0, 0, 0, 93, 104, 104, 220, 233, 233, 235, 261, 261, 266, 306, 306, 306, 331, 342, 342, 376, 376, 396, 396, 398, 419, 424, 424, 481, 489, 489, 499, 499, 521, 534, 534, 559, 614, 614, 667, 674, 680, 680, 711, 711, 746, 757, 757, 861, 978, 997, 997, 1023, 1272, 1272, 1306, 1306, 1319, 1328, 1345, 1345], "ζ = 3/4*": [97, 104, 113, 115, 182, 202, 227, 246, 257, 258, 262, 279, 283, 293, 314, 315, 326, 346, 349, 351, 367, 388, 392, 409, 410, 436, 452, 456, 472, 479, 488, 494, 498, 500, 525, 538, 595, 634, 634, 679, 684, 705, 708, 717, 731, 752, 757, 826, 984, 1004, 1009, 1025, 1248, 1263, 1284, 1314, 1319, 1339, 1379, 1433], "ζ = 3/2": [101, 110, 110, 190, 190, 210, 210, 220, 283, 283, 283, 283, 283, 289, 313, 313, 361, 363, 366, 366, 383, 384, 384, 408, 408, 416, 431, 445, 445, 453, 485, 485, 506, 536, 541, 541, 627, 627, 657, 675, 675, 692, 719, 719, 727, 727, 769, 775, 988, 1017, 1017, 1032, 1242, 1242, 1253, 1300, 1300, 1397, 1424, 1424]}}, "density_of_states": {"bin_width_cm-1": 100, "percent_of_modes": [3, 6, 14, 16, 14, 7, 10, 10, 0, 2, 5, 0, 5, 7, 2]}, "mean_frequency_cm-1": 587, "mean_frequency_by_element_cm-1": {"Tm": 119, "Al": 425, "B": 920, "O": 556}, "debye_temperature_of_the_mean_frequency_K": 1126, "widest_gap_cm-1": 206, "branch_groups": [{"branches": 48, "range_cm-1": [0, 861], "kinetic_energy_percent": {"O": 62, "Al": 19, "B": 13}}, {"branches": 4, "range_cm-1": [978, 1032], "kinetic_energy_percent": {"O": 97}}, {"branches": 8, "range_cm-1": [1238, 1467], "kinetic_energy_percent": {"B": 71, "O": 28}}], "zero_point_energy_meV_per_atom": 109.2, "vibrational_free_energy_meV_per_atom": {"50 K": 109, "100 K": 108, "200 K": 104, "298 K": 94, "600 K": 37, "1000 K": -88}, "vibrational_entropy_J_per_K_mol_atoms": {"50 K": 0.5, "100 K": 2.1, "200 K": 6.8, "298 K": 11.8, "600 K": 24.2, "1000 K": 35.4}, "isochoric_heat_capacity_J_per_K_mol_atoms": {"50 K": 1.1, "100 K": 4.0, "200 K": 10.2, "298 K": 14.5, "600 K": 20.6, "1000 K": 23.1}, "isochoric_specific_heat_at_298_K_J_per_g_K": 0.596, "mean_on_site_force_constant_N_per_m": {"Tm": 208, "Al": 324, "B": 648, "O": 384}, "rms_displacement_along_one_axis_at_298_K_Å": {"Tm": 0.071, "Al": 0.058, "B": 0.063, "O": 0.071}, "rms_displacement_along_one_axis_at_0_K_Å": {"Tm": 0.032, "Al": 0.042, "B": 0.049, "O": 0.052}, "rms_displacement_by_axis_at_298_K_Å": {"Tm": {"c": 0.069, "perpendicular to c": 0.072}, "Al": {"c": 0.061, "perpendicular to c": 0.057}, "B": {"c": 0.07, "perpendicular to c": 0.059}, "O": {"c": 0.079, "perpendicular to c": 0.067}}}, "structure": {"cell": {"a": 9.261, "c": 7.19}, "sites": [["Tm", "3a", 0, 0, 0], ["Al", "9d", 0.4445, 0, 0], ["B", "3b", 0, 0, 0.5], ["B", "9e", 0.5562, 0, 0.5], ["O", "9e", 0.1488, 0, 0.5], ["O", "9e", 0.408, 0, 0.5], ["O", "18f", 0.0327, 0.8173, 0.186]], "relaxed_in": "r²SCAN", "starting_structure": "a measured one from the Crystallography Open Database"}, "ground_state": {"method": "r²SCAN", "program": "our DFT code", "energy_above_hull_meV_per_atom": 0, "magnetic_order_without_4f_moments": "none"}, "notes_on_the_results": {"notes": ["The zone's boundary is listed only where a wave doubles the cell. The softest mode there has 78% of its kinetic energy on Tm and 16% on O. Tm moves furthest."]}, "run_times": {"this_property": ["Our DFT code, r²SCAN single point, 27 runs (20 atoms, 4×4×4 k-mesh): 15 to 26 s each on 4 vCPUs (AMD EPYC), summing to 9.8 min.", "Our DFT code, r²SCAN single point, 75 runs (40 atoms, 32 k-points): 9 to 29 s each on 16 vCPUs, summing to 16 min.", "Our DFT code, r²SCAN DFPT permittivity and Born charges with their ground state (20 atoms, 4×4×4 k-mesh): 51 s on 16 vCPUs (AMD EPYC).", "phonopy, phonon spectrum and thermal properties from given force constants (20 atoms): 4 s on 4 vCPUs (AMD EPYC).", "phonopy, phonon density of states from given force constants (20 atoms): 3 s on 4 vCPUs (AMD EPYC).", "phonopy, phonon dispersion from given force constants (20 atoms): 2 s on 4 vCPUs (AMD EPYC).", "Together these used 5.0 vCPU-hours."]}}